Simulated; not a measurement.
{"formula": "In3AsO7", "space_group": "C222_1", "property": "lattice thermal conductivity", "of": {"temperature_K": 300}, "method": {"name": "harmonic phonons by finite displacements in r²SCAN", "program": "Our DFT code for the forces and phonopy 4.13 for the interpolation, with our own scripts for the force constants and sums", "known_error": "In our tests of r²SCAN, 11 of 136 crystals with a measured structure had an imaginary mode, and in 7 crystals whose lowest mode was at 20i to 73i cm⁻¹, VASP's lay within 9 cm⁻¹ of it."}, "notes": ["Wavevectors q are in the reciprocal axes of the conventional cell. After ≡ comes the shortest equivalent one.", "The remaining notes are on the crystal's structure and ground state.", "The gap of an oxide of Zn, Cd, In or tetravalent Sn in r²SCAN is often half the real one."], "caution": "Some of these results are doubtful; see the notes after them.", "values": {"conductivity_W_per_m_K": null}, "structure": {"cell": {"a": 7.125, "b": 9.996, "c": 7.019}, "sites": [["In", "4a", 0.0196, 0, 0], ["In", "8c", 0.2379, 0.2652, 0.7522], ["As", "4a", 0.5015, 0, 0], ["O", "4b", 0, 0.1286, 0.25], ["O", "4b", 0, 0.5493, 0.25], ["O", "4b", 0, 0.86, 0.25], ["O", "8c", 0.1825, 0.3738, 0.0256], ["O", "8c", 0.1903, 0.3768, 0.4775]], "relaxed_in": "r²SCAN", "starting_structure": "a calculated one from the Alexandria database"}, "ground_state": {"method": "r²SCAN", "program": "our DFT code", "energy_above_hull_meV_per_atom": 25, "magnetic_order": "none"}, "notes_on_the_results": {"notes": ["No conductivity was calculated, since the Boltzmann equation needs every phonon to be real.", "There are imaginary modes at 2 of the 6 wavevectors that were calculated. The lowest calculated mode is 73i cm⁻¹ at the zone-boundary point q = (1, 0, 0) ≡ (0, 1, 0). It has 68% of its kinetic energy on O and 32% on In. O moves furthest. So the crystal would distort at 0 K, unless zero-point motion prevents it. Heat can make such a structure stable, which harmonic phonons can't show."]}, "run_times": {"this_property": ["Our DFT code, r²SCAN single point (22 atoms, 128 k-points): 41 s on 4 vCPUs (AMD EPYC).", "Our DFT code, r²SCAN single point, 157 runs: from 14 s (22 atoms, 128 k-points) to 41 s (44 atoms, 64 k-points) on 16 vCPUs (AMD EPYC), summing to 75 min.", "Our DFT code, r²SCAN DFPT permittivity and Born charges with their ground state (22 atoms, 60 k-points, further k-points of its own for the field's response): 2.1 min on 4 vCPUs (AMD EPYC 9R45).", "phonopy, phonon spectrum and thermal properties from given force constants (22 atoms): 12 s on 4 vCPUs (Intel Xeon).", "phonopy, phonon density of states from given force constants (22 atoms): 4 s on 4 vCPUs (Intel Xeon).", "Together these used 20 vCPU-hours."]}}